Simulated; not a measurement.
{"material": "monolayer PbI₂ on PtTe", "family": "contacts to monolayer semiconductors", "design": {"channel": "PbI2", "contact": "PtTe", "face": null}, "system": "monolayer PbI₂ on PtTe", "channel": "PbI₂", "contact": "PtTe", "contact_structure": "rhombohedral", "contact_face": "(0001)", "method": "One unstrained sheet on a slab of the contact, relaxed in r²SCAN+rVV10 by our DFT code, with 0.1 eV of Gaussian smearing, from a structure that the learned potential PET-MAD had chosen and relaxed. The Fermi level and the electrostatic potential are from r²SCAN+rVV10 single points in our DFT code. The work of separation is from r²SCAN+rVV10 single points on the whole and its two parts, in our DFT code. The free sheet's HSE06 band edges, from our DFT code, with spin–orbit shifts from HSE06 runs with and without the coupling in our DFT code, are placed by the electrostatic potential at the sheet's innermost atoms. The values are the cells' weighted mean. The check against measurements used spin–orbit shifts from r²SCAN+rVV10 in VASP, and wasn't repeated with the shifts that are used here.", "check_against_measurements": {"summary": "Against published spectra of 18 monolayers on clean conductors (such as those of Bruix et al.), hole barriers were 0.20 eV off (root mean square, and 0.64 at worst), and the change from one channel to another 0.13 eV off, while three monolayer transistors' electron barriers (Xing et al. and Liu et al.) were 0.16 to 0.63 eV under the calculated ones. The change from one contact to another is much less sure: in those spectra it was 0.23 eV off, no better than predicting no change (0.20), and in devices, mostly of thicker flakes that were calculated as one sheet, it was 0.34 eV off against 0.42, a gain that rests on one laboratory's series, with only 5 of 14 large calculated changes measured at half their size or more. One more measured contact gave no result, as its relaxation didn't settle. A later comparison, with one spectrum each of MoSSe, WSSe, PtTe₂, phosphorene, arsenene and PbI₂ (such as that of Sakano et al.), was worse: their hole barriers were 0.38 eV off (0.73 for phosphorene), and a change of channel 0.41 eV, against 0.73 for predicting none. Beyond those, only the dichalcogenides of Mo and W, PtSe₂, InSe and GaSe were compared. The other properties, the metallic compounds and most of the other contacts weren't.", "properties": {"electron barrier": {"bar": "missed, with an error of 0.23 eV in a change of contact in spectra, against 0.20 for predicting no change, though it met the bar in devices and, over all the spectra, for a change of channel", "least_change_taken_as_resolved": "0.45 eV"}, "hole barrier": {"bar": "missed, with an error of 0.23 eV in a change of contact in spectra, against 0.20 for predicting no change, though it met the bar in devices and, over all the spectra, for a change of channel", "least_change_taken_as_resolved": "0.45 eV"}}, "failed": {"a barrier's change between two contacts, against spectra": "an error in a change of 0.23 eV, against a bar of 0.40 and 0.20 for predicting no change, though it beat that against devices"}}, "limits": "This is an ideal, clean and static contact to an undoped sheet, unlike a metal that is evaporated straight onto one. The free sheet's edges are moved rigidly, which leaves out the contact's screening of the gap and the mixing of their states. Barriers read from transistors can be far lower. Only pure Fe, Co and Ni have spin, and no charge density wave is looked for, though a contact's free top layer can relax into one. The sheet can shift one thin slab's work function by up to about 0.3 eV.", "definitions": "The electron barrier is the sheet's conduction edge less the Fermi level, and the hole barrier the Fermi level less its valence edge. The spacing is between the two facing planes of atoms. The work of separation parts the two without letting either relax.", "free_sheet": {"structure": "1T", "lattice_A": [4.556, 4.556], "ionisation_energy_eV": 6.732, "electron_affinity_eV": 4.278}, "values": {"electron_barrier_eV": 0.442, "hole_barrier_eV": 2.012, "work_function_of_slab_underside_eV": 4.788, "vacuum_level_change_on_adding_sheet_eV": -0.076, "rigid_work_of_separation_J_per_m2": 0.215, "spacing_between_outer_planes_A": 3.643}, "cells": [{"contact_thickness": "2 layers", "contact_strains": [-0.0041, -0.0041], "area_A2": 53.92, "weight": 0.776, "values": {"electron_barrier_eV": 0.438, "hole_barrier_eV": 2.016, "work_function_of_slab_underside_eV": 4.78, "vacuum_level_change_on_adding_sheet_eV": -0.073, "rigid_work_of_separation_J_per_m2": 0.215, "spacing_between_outer_planes_A": 3.65}, "largest_force_eV_per_A": 0.008, "structure_from_learned_potential": {"cell_A": [[0.0, 7.891, 0.0], [-6.834, -3.945, 0.0], [0.0, 0.0, 32.283]], "symbols": ["I", "Pb", "I", "I", "Pb", "I", "I", "Pb", "I", "Te", "Te", "Te", "Te", "Pt", "Pt", "Pt", "Pt", "Pt", "Pt", "Pt", "Pt", "Te", "Te", "Te", "Te", "Te", "Te", "Te", "Te", "Pt", "Pt", "Pt", "Pt", "Pt", "Pt", "Pt", "Pt", "Te", "Te", "Te", "Te"], "positions_A": [[-5.43, -0.219, 25.277], [-5.397, 2.392, 23.364], [-3.104, 0.991, 21.521], [-0.811, -0.221, 25.263], [-0.832, 2.391, 23.358], [1.473, 1.089, 21.468], [-3.111, 3.641, 25.283], [-3.127, 6.315, 23.431], [-0.884, 5.069, 21.485], [0.015, 3.937, 17.906], [-3.42, 1.997, 17.888], [-0.009, 0.0, 17.92], [-3.409, -1.96, 17.93], [-5.702, 1.977, 16.657], [-2.268, 3.964, 16.66], [-5.684, -1.983, 16.663], [-2.281, 0.008, 16.661], [-1.133, 1.98, 15.163], [-4.558, 0.002, 15.162], [-1.139, 5.932, 15.157], [-4.547, 3.944, 15.16], [0.0, 3.954, 13.898], [-3.409, 1.97, 13.897], [0.008, 0.011, 13.897], [-3.417, -1.968, 13.897], [-5.695, 1.973, 11.023], [-2.278, 3.945, 11.023], [-5.695, -1.973, 11.023], [-2.278, 0.0, 11.023], [-4.556, 3.945, 9.754], [-1.139, 5.918, 9.754], [-4.556, 0.0, 9.754], [-1.139, 1.973, 9.754], [0.0, 3.945, 8.252], [-3.417, 1.973, 8.252], [0.0, 0.0, 8.252], [-3.417, -1.973, 8.252], [-5.695, 1.973, 7.0], [-2.278, 3.945, 7.0], [-5.695, -1.973, 7.0], [-2.278, 0.0, 7.0]]}, "structure_after_dft": {"cell_A": [[0.0, 7.891, 0.0], [-6.834, -3.945, 0.0], [0.0, 0.0, 32.283]], "symbols": ["I", "Pb", "I", "I", "Pb", "I", "I", "Pb", "I", "Te", "Te", "Te", "Te", "Pt", "Pt", "Pt", "Pt", "Pt", "Pt", "Pt", "Pt", "Te", "Te", "Te", "Te", "Te", "Te", "Te", "Te", "Pt", "Pt", "Pt", "Pt", "Pt", "Pt", "Pt", "Pt", "Te", "Te", "Te", "Te"], "positions_A": [[-5.443, -0.221, 25.265], [-5.402, 2.383, 23.353], [-3.11, 0.987, 21.51], [-0.8, -0.224, 25.259], [-0.838, 2.382, 23.355], [1.477, 1.091, 21.475], [-3.121, 3.632, 25.268], [-3.124, 6.314, 23.427], [-0.899, 5.054, 21.483], [0.014, 3.934, 17.834], [-3.42, 1.994, 17.816], [-0.009, -0.002, 17.851], [-3.409, -1.964, 17.858], [-5.702, 1.977, 16.593], [-2.269, 3.962, 16.593], [-5.685, -1.983, 16.598], [-2.28, 0.005, 16.597], [-1.135, 1.979, 15.114], [-4.559, 0.001, 15.113], [-1.139, 5.93, 15.106], [-4.547, 3.941, 15.11], [-0.002, 3.953, 13.851], [-3.411, 1.967, 13.849], [0.007, 0.01, 13.853], [-3.419, -1.97, 13.853], [-5.695, 1.973, 11.062], [-2.278, 3.945, 11.062], [-5.695, -1.973, 11.062], [-2.278, 0.0, 11.062], [-4.556, 3.945, 9.805], [-1.139, 5.918, 9.805], [-4.556, 0.0, 9.805], [-1.139, 1.973, 9.805], [0.0, 3.945, 8.323], [-3.417, 1.973, 8.323], [0.0, 0.0, 8.323], [-3.417, -1.973, 8.323], [-5.695, 1.973, 7.074], [-2.278, 3.945, 7.074], [-5.695, -1.973, 7.074], [-2.278, 0.0, 7.074]]}}, {"contact_thickness": "2 layers", "contact_strains": [0.0142, 0.0142], "area_A2": 125.82, "weight": 0.224, "values": {"electron_barrier_eV": 0.455, "hole_barrier_eV": 1.999, "work_function_of_slab_underside_eV": 4.817, "vacuum_level_change_on_adding_sheet_eV": -0.088, "rigid_work_of_separation_J_per_m2": 0.215, "spacing_between_outer_planes_A": 3.617}, "largest_force_eV_per_A": 0.006, "structure_from_learned_potential": {"cell_A": [[-2.278, 11.836, 0.0], [-9.111, -7.891, 0.0], [0.0, 0.0, 32.011]], "symbols": ["I", "Pb", "I", "I", "Pb", "I", "I", "Pb", "I", "I", "Pb", "I", "I", "Pb", "I", "I", "Pb", "I", "I", "Pb", "I", "Te", "Te", "Te", "Te", "Te", "Te", "Te", "Te", "Te", "Pt", "Pt", "Pt", "Pt", "Pt", "Pt", "Pt", "Pt", "Pt", "Pt", "Pt", "Pt", "Pt", "Pt", "Pt", "Pt", "Pt", "Pt", "Te", "Te", "Te", "Te", "Te", "Te", "Te", "Te", "Te", "Te", "Te", "Te", "Te", "Te", "Te", "Te", "Te", "Te", "Pt", "Pt", "Pt", "Pt", "Pt", "Pt", "Pt", "Pt", "Pt", "Pt", "Pt", "Pt", "Pt", "Pt", "Pt", "Pt", "Pt", "Pt", "Te", "Te", "Te", "Te", "Te", "Te", "Te", "Te", "Te"], "positions_A": [[-14.303, -1.113, 24.994], [-14.294, 1.517, 23.084], [-12.056, 0.203, 21.187], [-16.549, 2.843, 25.011], [-16.562, 5.446, 23.077], [-14.246, 4.117, 21.191], [-12.001, 2.822, 24.984], [-11.989, 5.442, 23.097], [-9.688, 4.167, 21.153], [-14.28, 6.767, 24.961], [-14.314, 9.418, 23.104], [-11.993, 8.116, 21.286], [-7.452, 2.835, 24.947], [-7.447, 5.474, 23.064], [-5.182, 4.09, 21.186], [-9.713, 6.786, 24.967], [-9.704, 9.44, 23.104], [-7.446, 8.127, 21.172], [-12.015, 10.743, 24.961], [-12.016, 13.367, 23.059], [-9.756, 12.063, 21.166], [-1.483, 7.894, 17.62], [-4.534, 5.292, 17.611], [-0.754, 3.945, 17.574], [-7.581, 2.64, 17.654], [-3.804, 1.341, 17.621], [-0.01, 0.001, 17.63], [-6.816, -1.328, 17.628], [-5.302, 9.216, 17.656], [-8.349, 6.567, 17.631], [-9.854, 2.208, 16.441], [-3.772, 7.48, 16.431], [-9.09, -1.75, 16.413], [-6.819, 4.819, 16.438], [-3.042, 3.518, 16.409], [-8.34, -5.712, 16.421], [-6.083, 0.879, 16.439], [-2.287, -0.428, 16.437], [-5.295, -3.081, 16.438], [-2.265, 5.715, 14.945], [-5.317, 3.066, 14.952], [-1.517, 1.758, 14.95], [-8.348, 0.449, 14.954], [-4.56, -0.877, 14.966], [-3.024, 9.671, 14.963], [-7.572, -3.516, 14.951], [-6.049, 7.013, 14.963], [-9.091, 4.385, 14.956], [-1.515, 7.913, 13.737], [-4.542, 5.257, 13.738], [-0.745, 3.951, 13.737], [-7.585, 2.631, 13.729], [-3.795, 1.31, 13.741], [0.017, 0.018, 13.738], [-6.831, -1.314, 13.742], [-5.302, 9.215, 13.756], [-8.322, 6.575, 13.739], [-9.871, 2.192, 10.891], [-3.796, 7.452, 10.891], [-9.112, -1.754, 10.891], [-6.834, 4.822, 10.891], [-3.037, 3.507, 10.891], [-8.352, -5.699, 10.891], [-6.074, 0.877, 10.891], [-2.278, -0.438, 10.891], [-5.315, -3.069, 10.891], [-9.112, 4.384, 9.669], [-3.037, 9.644, 9.669], [-8.352, 0.438, 9.669], [-6.074, 7.014, 9.669], [-2.278, 5.699, 9.669], [-7.593, -3.507, 9.669], [-5.315, 3.069, 9.669], [-1.519, 1.754, 9.669], [-4.556, -0.877, 9.669], [-1.519, 7.891, 8.193], [-4.556, 5.26, 8.193], [-0.759, 3.945, 8.193], [-7.593, 2.63, 8.193], [-3.796, 1.315, 8.193], [0.0, 0.0, 8.193], [-6.834, -1.315, 8.193], [-5.315, 9.206, 8.193], [-8.352, 6.576, 8.193], [-9.871, 2.192, 7.0], [-3.796, 7.452, 7.0], [-9.112, -1.754, 7.0], [-6.834, 4.822, 7.0], [-3.037, 3.507, 7.0], [-8.352, -5.699, 7.0], [-6.074, 0.877, 7.0], [-2.278, -0.438, 7.0], [-5.315, -3.069, 7.0]]}, "structure_after_dft": {"cell_A": [[-2.278, 11.836, 0.0], [-9.111, -7.891, 0.0], [0.0, 0.0, 32.011]], "symbols": ["I", "Pb", "I", "I", "Pb", "I", "I", "Pb", "I", "I", "Pb", "I", "I", "Pb", "I", "I", "Pb", "I", "I", "Pb", "I", "Te", "Te", "Te", "Te", "Te", "Te", "Te", "Te", "Te", "Pt", "Pt", "Pt", "Pt", "Pt", "Pt", "Pt", "Pt", "Pt", "Pt", "Pt", "Pt", "Pt", "Pt", "Pt", "Pt", "Pt", "Pt", "Te", "Te", "Te", "Te", "Te", "Te", "Te", "Te", "Te", "Te", "Te", "Te", "Te", "Te", "Te", "Te", "Te", "Te", "Pt", "Pt", "Pt", "Pt", "Pt", "Pt", "Pt", "Pt", "Pt", "Pt", "Pt", "Pt", "Pt", "Pt", "Pt", "Pt", "Pt", "Pt", "Te", "Te", "Te", "Te", "Te", "Te", "Te", "Te", "Te"], "positions_A": [[-14.305, -1.141, 24.999], [-14.292, 1.516, 23.134], [-12.09, 0.196, 21.193], [-16.571, 2.853, 25.02], [-16.558, 5.438, 23.061], [-14.243, 4.094, 21.199], [-11.972, 2.84, 24.976], [-11.985, 5.45, 23.081], [-9.696, 4.182, 21.136], [-14.28, 6.754, 24.951], [-14.31, 9.41, 23.103], [-11.994, 8.125, 21.26], [-7.464, 2.829, 24.906], [-7.443, 5.473, 23.039], [-5.17, 4.092, 21.179], [-9.702, 6.782, 24.951], [-9.712, 9.439, 23.105], [-7.436, 8.149, 21.187], [-12.028, 10.764, 24.945], [-12.021, 13.367, 23.018], [-9.746, 12.05, 21.157], [-1.491, 7.892, 17.568], [-4.543, 5.288, 17.556], [-0.759, 3.939, 17.514], [-7.587, 2.636, 17.6], [-3.81, 1.332, 17.568], [-0.016, -0.005, 17.575], [-6.819, -1.332, 17.573], [-5.309, 9.212, 17.594], [-8.353, 6.564, 17.583], [-9.86, 2.204, 16.381], [-3.779, 7.475, 16.37], [-9.097, -1.75, 16.361], [-6.828, 4.818, 16.38], [-3.049, 3.513, 16.357], [-8.342, -5.714, 16.365], [-6.086, 0.877, 16.379], [-2.29, -0.432, 16.374], [-5.303, -3.083, 16.376], [-2.271, 5.706, 14.91], [-5.321, 3.064, 14.915], [-1.519, 1.758, 14.913], [-8.355, 0.445, 14.916], [-4.566, -0.879, 14.923], [-3.029, 9.665, 14.921], [-7.584, -3.516, 14.914], [-6.057, 7.008, 14.922], [-9.098, 4.382, 14.916], [-1.523, 7.904, 13.702], [-4.548, 5.253, 13.701], [-0.754, 3.949, 13.691], [-7.592, 2.628, 13.7], [-3.799, 1.309, 13.706], [0.01, 0.014, 13.703], [-6.84, -1.316, 13.707], [-5.31, 9.21, 13.72], [-8.334, 6.574, 13.707], [-9.871, 2.192, 10.925], [-3.796, 7.452, 10.925], [-9.112, -1.754, 10.925], [-6.834, 4.822, 10.925], [-3.037, 3.507, 10.925], [-8.352, -5.699, 10.925], [-6.074, 0.877, 10.925], [-2.278, -0.438, 10.925], [-5.315, -3.069, 10.925], [-9.112, 4.384, 9.713], [-3.037, 9.644, 9.713], [-8.352, 0.438, 9.713], [-6.074, 7.014, 9.713], [-2.278, 5.699, 9.713], [-7.593, -3.507, 9.713], [-5.315, 3.069, 9.713], [-1.519, 1.754, 9.713], [-4.556, -0.877, 9.713], [-1.519, 7.891, 8.261], [-4.556, 5.26, 8.261], [-0.759, 3.945, 8.261], [-7.593, 2.63, 8.261], [-3.796, 1.315, 8.261], [0.0, 0.0, 8.261], [-6.834, -1.315, 8.261], [-5.315, 9.206, 8.261], [-8.352, 6.576, 8.261], [-9.871, 2.192, 7.057], [-3.796, 7.452, 7.057], [-9.112, -1.754, 7.057], [-6.834, 4.822, 7.057], [-3.037, 3.507, 7.057], [-8.352, -5.699, 7.057], [-6.074, 0.877, 7.057], [-2.278, -0.438, 7.057], [-5.315, -3.069, 7.057]]}}], "run_times": ["starting structure from the learned potential PET-MAD, 2 runs (41 to 93 atoms): 23 to 26 s each on 16 vCPUs (AMD EPYC, Intel Xeon).", "r²SCAN+rVV10 relaxation in our DFT code, 2 runs (41 to 93 atoms): 292 to 1,370 s each on 16 vCPUs (AMD EPYC, Intel Xeon).", "r²SCAN+rVV10 single point in our DFT code (41 atoms): 184 s on 16 vCPUs (Intel Xeon).", "r²SCAN+rVV10 single points on the whole and its two parts in our DFT code, 2 runs (41 to 93 atoms): 288 to 365 s each on 16 vCPUs (AMD EPYC, Intel Xeon).", "r²SCAN+rVV10 single point in our DFT code (93 atoms): 280 s on 60 vCPUs (Intel Xeon).", "HSE06 run on the free sheet of PbI₂ for its spin–orbit shifts, without the coupling, started from r²SCAN, in our DFT code (3 atoms): 760 s on 16 vCPUs (Intel Xeon).", "HSE06 run on the free sheet of PbI₂ for its spin–orbit shifts, with the coupling, started from r²SCAN, in our DFT code (3 atoms): 3,174 s on 16 vCPUs (Intel Xeon)."]}